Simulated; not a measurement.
{"material": "Pm-3m NiAl(110) on I4₁/amd MoB(001)", "family": "joints between two conductors", "design": {"substrate": "MoB", "film": "NiAl", "fit": 1}, "method": "One abrupt interface between two stoichiometric slabs in vacuum, at 0 K, with the film strained to the substrate. Indices are on the axes of each space group's standard setting. Each crystal was relaxed beforehand in r²SCAN+rVV10 in VASP. The learned potential PET-MAD ranked its faces and endings, and with D3 chose the arrangement, and but for magnetic metals and some other magnets set the film's thinning and inner displacements and each slab's far face, which DFT holds as they are. r²SCAN+rVV10 in our DFT code (PAW, 480 eV, dipole correction) relaxed up to 6 Å on each side of the interface, and the same atoms of each slab alone, for up to three pairs of endings. The values are those of the pair with the highest work of separation less the cost of its two cuts, which is the potential's less what the bare slabs gain in DFT.", "check_against_measurements": {"summary": "The works were compared with published values for 30 pairs. The 6 pairs of solid elements, whose values rest on estimated surface energies, were 0.27 J/m² off (root mean square), but the 24 of a metal on a carbide, nitride or boride, mostly measured as liquid drops and then raised by 28% (the median by which the solid metals' calculated surface energies exceed their liquids' measured surface tensions), were 1.3 J/m² too high on average, and their differences hardly beat predicting none (1.15 against 1.26 J/m²). The work functions of 41 faces, nearly all of elements, were 0.31 eV off, and 0.11 eV too low on average. Works between other compounds, and the distance, are unchecked. About a fifth of the library was added after this comparison: most of its magnets, ordered alloys and semimetals, every crystal of over 24 atoms, and those with Pr, Nd or a noble gas.", "properties": {"work of separation": {"bar": "missed, with an error in a change of 1.18 J/m², against a bar of 0.45 and 1.44 for predicting no change", "least_change_taken_as_resolved": "1.45 J/m²"}, "contact potential": {"bar": "missed, with an error in a change of 0.41 eV, against a bar of 0.30 and 0.82 for predicting no change", "least_change_taken_as_resolved": "0.45 eV"}}}, "warnings": ["Nothing tests how far the two crystals would react in time, or whether this interface could be grown. Other faces, endings or oxygen contents can give very different values."], "substrate": {"formula": "MoB", "space_group": "I4_1/amd", "lattice_lengths_A": [3.115, 3.115, 16.951], "face": "(001)", "cells_in_the_ending": 1, "outer_planes_before_relaxing": "B, Mo at 0.7 Å, Mo at 2.5 Å", "on_the_relaxed_bare_face": "each element's outermost atom lies at a depth of 0.0 Å for B and 0.4 Å for Mo", "bare_work_function_eV": 4.67}, "film": {"formula": "NiAl", "space_group": "Pm-3m", "lattice_lengths_A": [2.857, 2.857, 2.857], "face": "(110)", "cells_in_the_ending": 1, "outer_planes_before_relaxing": "NiAl, NiAl at 2.0 Å", "on_the_relaxed_bare_face": "each element's outermost atom lies at a depth of 0.0 Å for Al and 0.2 Å for Ni", "note": "The lattice lengths are the unstrained crystal's, and the bare levels the strained film's.", "bare_work_function_eV": 4.86}, "fit": "5 cells of NiAl(110) on 6 of MoB(001), with [1-1-2] along [2-10], in 58.2 Å² and 132 atoms; the film is strained by +3.4% and −2.5% in the plane and +0.7% along its normal", "values": {"work_of_separation_J_per_m2": 3.83, "shortest_distance_across_A": 2.02, "contact_potential_eV": 0.19}, "standard_errors": {}, "definitions": {"work_of_separation_J_per_m2": "The energy to part the interface into two relaxed slabs, with the film still strained.", "shortest_distance_across_A": "The shortest distance between an atom of the substrate and one of the film.", "contact_potential_eV": "The film's work function less the substrate's, on the bare faces that join."}, "search": ["the learned potential PET-MAD, with D3's dispersion, relaxed 32 placings, and has a work of separation of 3.91 J/m² for this one", "MoB ends, before relaxing and in one cell of its face, in B, Mo at 0.7 Å, Mo at 2.5 Å", "NiAl ends, before relaxing and in one cell of its face, in NiAl, NiAl at 2.0 Å"], "other_endings": [], "bonding": "shortest distance across 2.02 Å (Ni–B, the film's atom first); contacts within 1.17 times their covalent radii and 0.7 Å of both atoms' shortest: Ni–B 13.7 per nm² at 2.02–2.32 Å, Al–B 8.6 per nm² at 2.15–2.37 Å, Ni–Mo 12.0 per nm² at 2.53–2.86 Å, Al–Mo 12.0 per nm² at 2.56–2.92 Å", "structure": {"cell_A": [[3.115, 6.23, 0.0], [-6.23, 6.23, 0.0], [0.0, 0.0, 38.4]], "symbols": "B Mo Mo B B Mo Mo B B Mo Mo B B Mo Mo B B Mo Mo B B Mo Mo B B Mo Mo B B Mo Mo B B Mo Mo B B Mo Mo B B Mo Mo B B Mo Mo B B Mo Mo B B Mo Mo B B Mo Mo B B Mo Mo B B Mo Mo B B Mo Mo B Ni Al Ni Al Ni Al Ni Al Ni Al Ni Al Ni Al Ni Al Ni Al Ni Al Ni Al Ni Al Ni Al Ni Al Ni Al Ni Al Ni Al Ni Al Ni Al Ni Al Ni Al Ni Al Ni Al Ni Al Ni Al Ni Al Ni Al Ni Al Ni Al Ni Al", "substrate_atoms": 72, "positions_from_the_learned_potential_A": [[-1.56, 3.12, 7.63], [-0.0, 4.67, 7.96], [-1.56, 3.11, 9.86], [-0.0, 4.67, 10.49], [-1.56, 4.67, 11.56], [-0.0, 6.23, 12.26], [-1.55, 4.67, 14.04], [0.0, 6.22, 14.75], [-3.12, 4.67, 15.75], [-1.56, 6.21, 16.46], [-3.15, 4.71, 18.21], [-1.5, 6.15, 18.86], [-1.56, 6.23, 7.63], [-0.0, 7.79, 7.96], [-1.56, 6.23, 9.86], [-0.0, 7.79, 10.49], [-1.56, 7.79, 11.56], [-3.12, 3.12, 12.26], [-1.56, 7.78, 14.04], [-3.11, 3.12, 14.73], [-3.12, 7.78, 15.77], [-1.56, 9.35, 16.45], [-3.04, 7.81, 18.25], [-1.5, 9.34, 18.78], [-1.56, 9.35, 7.63], [-3.12, 4.67, 7.96], [-1.56, 9.34, 9.86], [-3.12, 4.67, 10.49], [-1.56, 10.9, 11.56], [-3.12, 6.23, 12.26], [-1.56, 10.9, 14.03], [-3.12, 6.23, 14.73], [-3.12, 10.9, 15.78], [-4.68, 6.24, 16.45], [-3.08, 10.92, 18.33], [-4.69, 6.35, 18.77], [-4.67, 6.23, 7.63], [-3.12, 7.79, 7.96], [-4.67, 6.23, 9.86], [-3.12, 7.79, 10.49], [-4.67, 7.79, 11.56], [-3.12, 9.35, 12.26], [-4.67, 7.79, 14.04], [-3.12, 9.35, 14.74], [-0.0, 1.56, 15.78], [-4.67, 9.35, 16.49], [-0.04, 1.56, 18.26], [-4.64, 9.27, 18.88], [1.56, 3.12, 7.63], [-3.12, 10.9, 7.96], [1.56, 3.11, 9.86], [-3.12, 10.9, 10.49], [1.56, 4.67, 11.56], [-0.0, 0.0, 12.26], [1.56, 4.67, 14.04], [3.11, 6.23, 14.74], [0.01, 4.66, 15.79], [1.56, 6.21, 16.49], [0.01, 4.61, 18.33], [1.51, 6.22, 18.93], [1.56, 6.23, 7.63], [-0.0, 1.56, 7.96], [1.56, 6.23, 9.86], [-0.0, 1.56, 10.49], [1.56, 7.79, 11.56], [-0.0, 3.12, 12.26], [1.56, 7.78, 14.04], [0.0, 3.12, 14.75], [0.0, 7.78, 15.76], [-1.56, 3.12, 16.46], [0.0, 7.75, 18.17], [-1.65, 3.12, 18.83], [-3.54, 6.31, 30.66], [-0.73, 10.05, 30.77], [-2.61, 4.44, 28.66], [-4.79, 5.68, 28.71], [-3.54, 6.31, 26.67], [-0.74, 10.04, 26.66], [-2.59, 4.48, 24.64], [-4.8, 5.67, 24.64], [-3.58, 6.24, 22.61], [-0.76, 10.04, 22.69], [-1.93, 4.58, 20.41], [-4.5, 5.22, 20.57], [0.82, 3.81, 30.66], [0.51, 1.32, 30.77], [-4.47, 8.17, 28.66], [-0.42, 3.19, 28.71], [0.82, 3.82, 26.67], [0.51, 1.32, 26.66], [-4.5, 8.15, 24.65], [-0.43, 3.19, 24.66], [0.81, 3.75, 22.66], [0.51, 1.26, 22.62], [-4.52, 7.84, 20.45], [-0.32, 2.87, 20.6], [-1.05, 7.55, 30.66], [-1.36, 5.06, 30.77], [-0.11, 5.68, 28.66], [-2.29, 6.93, 28.71], [-1.05, 7.55, 26.67], [-1.36, 5.06, 26.66], [-0.08, 5.71, 24.63], [-2.28, 6.94, 24.62], [-0.94, 7.62, 22.57], [-1.28, 5.14, 22.62], [0.01, 6.23, 20.44], [-2.29, 6.96, 20.7], [-2.92, 11.29, 30.66], [-3.23, 8.8, 30.77], [-1.98, 9.42, 28.66], [2.07, 4.44, 28.71], [-2.92, 11.29, 26.67], [-3.23, 8.8, 26.66], [-2.01, 9.41, 24.65], [2.06, 4.43, 24.64], [-2.94, 11.18, 22.54], [-3.28, 8.72, 22.65], [-2.46, 9.33, 20.54], [1.77, 4.46, 20.6], [-1.67, 2.57, 30.66], [1.13, 6.31, 30.77], [2.38, 6.93, 28.66], [0.2, 8.17, 28.71], [-1.67, 2.57, 26.67], [1.13, 6.31, 26.66], [2.38, 6.92, 24.64], [0.21, 8.2, 24.64], [-1.68, 2.71, 22.59], [1.19, 6.36, 22.56], [2.73, 6.58, 20.54], [0.0, 8.71, 20.55]], "relaxed_positions_A": [[-1.56, 3.12, 7.63], [-0.0, 4.67, 7.96], [-1.56, 3.11, 9.86], [-0.0, 4.67, 10.49], [-1.56, 4.67, 11.56], [-0.0, 6.23, 12.26], [-1.55, 4.67, 14.04], [0.0, 6.23, 14.76], [-3.13, 4.68, 15.76], [-1.57, 6.21, 16.48], [-3.16, 4.71, 18.24], [-1.52, 6.17, 18.87], [-1.56, 6.23, 7.63], [-0.0, 7.79, 7.96], [-1.56, 6.23, 9.86], [-0.0, 7.79, 10.49], [-1.56, 7.79, 11.56], [-3.12, 3.12, 12.26], [-1.56, 7.78, 14.04], [-3.11, 3.12, 14.74], [-3.11, 7.78, 15.78], [-1.56, 9.35, 16.46], [-3.06, 7.79, 18.27], [-1.52, 9.33, 18.77], [-1.56, 9.35, 7.63], [-3.12, 4.67, 7.96], [-1.56, 9.34, 9.86], [-3.12, 4.67, 10.49], [-1.56, 10.9, 11.56], [-3.12, 6.23, 12.26], [-1.57, 10.91, 14.03], [-3.12, 6.23, 14.74], [-3.12, 10.91, 15.78], [-4.68, 6.24, 16.46], [-3.09, 10.91, 18.33], [-4.68, 6.32, 18.77], [-4.67, 6.23, 7.63], [-3.12, 7.79, 7.96], [-4.67, 6.23, 9.86], [-3.12, 7.79, 10.49], [-4.67, 7.79, 11.56], [-3.12, 9.35, 12.26], [-4.68, 7.8, 14.04], [-3.12, 9.35, 14.76], [-0.01, 1.56, 15.78], [-4.67, 9.35, 16.5], [-0.03, 1.57, 18.28], [-4.64, 9.29, 18.9], [1.56, 3.12, 7.63], [-3.12, 10.9, 7.96], [1.56, 3.11, 9.86], [-3.12, 10.9, 10.49], [1.56, 4.67, 11.56], [-0.0, 0.0, 12.26], [1.56, 4.68, 14.05], [3.11, 6.23, 14.76], [0.01, 4.67, 15.79], [1.56, 6.22, 16.51], [0.01, 4.62, 18.34], [1.52, 6.24, 18.95], [1.56, 6.23, 7.63], [-0.0, 1.56, 7.96], [1.56, 6.23, 9.86], [-0.0, 1.56, 10.49], [1.56, 7.79, 11.56], [-0.0, 3.12, 12.26], [1.56, 7.78, 14.05], [0.0, 3.12, 14.76], [-0.0, 7.79, 15.77], [-1.56, 3.13, 16.49], [-0.01, 7.77, 18.22], [-1.64, 3.11, 18.86], [-3.52, 6.3, 30.72], [-0.71, 10.03, 30.83], [-2.58, 4.43, 28.71], [-4.77, 5.67, 28.77], [-3.52, 6.3, 26.73], [-0.72, 10.03, 26.72], [-2.57, 4.48, 24.68], [-4.79, 5.67, 24.69], [-3.55, 6.26, 22.66], [-0.74, 10.05, 22.75], [-1.93, 4.57, 20.45], [-4.48, 5.25, 20.62], [0.84, 3.8, 30.72], [0.53, 1.31, 30.83], [-4.45, 8.16, 28.71], [-0.4, 3.18, 28.77], [0.84, 3.8, 26.73], [0.53, 1.31, 26.72], [-4.48, 8.14, 24.71], [-0.42, 3.19, 24.71], [0.83, 3.73, 22.72], [0.52, 1.25, 22.67], [-4.51, 7.87, 20.49], [-0.32, 2.86, 20.65], [-1.03, 7.54, 30.72], [-1.34, 5.05, 30.83], [-0.09, 5.67, 28.71], [-2.27, 6.92, 28.77], [-1.03, 7.54, 26.73], [-1.34, 5.05, 26.72], [-0.06, 5.68, 24.68], [-2.26, 6.94, 24.67], [-0.95, 7.62, 22.61], [-1.27, 5.14, 22.65], [0.03, 6.23, 20.45], [-2.27, 6.98, 20.72], [-2.9, 11.28, 30.72], [-3.21, 8.79, 30.83], [-1.96, 9.41, 28.71], [2.09, 4.43, 28.77], [-2.9, 11.28, 26.73], [-3.21, 8.79, 26.72], [-1.99, 9.41, 24.71], [2.09, 4.43, 24.68], [-2.92, 11.19, 22.57], [-3.26, 8.73, 22.7], [-2.45, 9.37, 20.56], [1.77, 4.47, 20.65], [-1.65, 2.56, 30.72], [1.15, 6.3, 30.83], [2.4, 6.92, 28.71], [0.22, 8.16, 28.77], [-1.65, 2.56, 26.73], [1.15, 6.3, 26.72], [2.38, 6.93, 24.7], [0.22, 8.19, 24.69], [-1.68, 2.71, 22.65], [1.19, 6.36, 22.61], [2.74, 6.56, 20.56], [-0.0, 8.71, 20.6]], "largest_force_eV_per_A": 0.042}, "run_times": ["structure search with the learned potential PET-MAD and D3 (132 atoms): 189 s on 16 vCPUs (AMD EPYC).", "r²SCAN+rVV10 relaxation of a slab in our DFT code, 3 runs (60 to 132 atoms): 35 to 201 s each on 16 vCPUs (AMD EPYC, Intel Xeon).", "r²SCAN+rVV10 single point of a slab in our DFT code, 3 runs (60 to 132 atoms): 30 to 245 s each on 16 vCPUs (AMD EPYC)."]}